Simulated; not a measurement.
{"formula": "TlBiTe2", "space_group": "R-3m", "property": "the gap in a hybrid whose exact exchange follows the crystal's screening at every distance", "method": {"name": "a range-separated dielectric-dependent hybrid, starting from the crystal as relaxed in r²SCAN+rVV10", "program": "dft", "run_in": "DD-RSH-CAM", "by_quantity": ["band gap: DD-RSH-CAM; without spin–orbit coupling, which may invert its bands"], "in_general": "DD-RSH-CAM (Chen et al., 2018, Phys. Rev. Materials 2, 073803) has full exact exchange at short range, and at long range a share 1/ε∞, by r²SCAN. Elements beyond Ni bring spin–orbit coupling, except beside some lanthanides. Zero-point motion is omitted. On 37 semiconductors without O or Cu, at measured cells, its mean error was 0.16 eV, and plain HSE06's 0.22. Many oxides' gaps are 0.5 to 1 eV too wide. The DFT code gives the permittivity, the screening and the levels. Our own scripts fit the range, and find the band edges, taking levels between the k-mesh's points from a like hybrid of shorter range."}, "caution": "Some of these results are doubtful; see the notes after them.", "values": {"band_gap_by_DD-RSH-CAM_in_eV": null, "excess_of_the_least_direct_gap_over_the_band_gap_by_DD-RSH-CAM_in_eV": null, "electronic_permittivity_by_r²SCAN": 23.26, "inverse_range_of_the_screening_in_Å⁻¹": 1.14}, "structure": {"cell": {"a": 4.522, "c": 23.504}, "sites": [["Tl", "3a", 0, 0, 0], ["Bi", "3b", 0, 0, 0.5], ["Te", "6c", 0, 0, 0.242]], "relaxed_in": "r²SCAN+rVV10", "starting_structure": "a calculated one from the Materials Project"}, "notes_on_the_results": {"notes": ["The DFT code calculated the crystal as relaxed in r²SCAN+rVV10, with no atom moved, and made its orbitals self-consistent in the dielectric-dependent hybrid DD-RSH-CAM. Here its share of exact exchange falls from 100% at short range to 4.3% at long range, and the rest is PBE's. The share is half way down when two electrons are 0.42 Å apart.", "The share at long range is the inverse of the electronic permittivity, which by perturbation theory in r²SCAN is 23.3, the mean of the principal values 21.5, 24.1 and 24.1.", "The inverse range, μ = 1.14 Å⁻¹, is fitted to the screening, as calculated at 602 wavevectors in the random-phase approximation on r²SCAN's bands.", "Band gap in DD-RSH-CAM, without spin–orbit coupling: 0.49 eV, direct, at Γ.", "The gap with the coupling isn't given. The coupling leaves r²SCAN with a gap of only 0.05 eV, so this calculation can't rule out that it inverts the bands, which this hybrid would misjudge."]}, "run_times": {"this_calculation": ["r²SCAN DFPT permittivity and Born charges with their ground state (4 atoms, 256 k-points, 256-point k-mesh for the density and further k-points of its own for the field's response): 40 s on 16 vCPUs (Intel Xeon).", "RPA@r²SCAN dielectric matrix at one q-point with its ground state (4 atoms, 4 k-points, 1,246 empty bands, 150 eV screening cutoff): 7 s on 16 vCPUs (AMD EPYC).", "DD-RSH-CAM single point (4 atoms, 108 k-points): 13 s on 16 vCPUs (AMD EPYC).", "DD-RSH-CAM's screened stand-in single point with band energies (4 atoms, 108 k-points, bands at 2 k-points): 20 s on 16 vCPUs (AMD EPYC).", "r²SCAN+SOC single point with band energies (4 atoms, 108 k-points, with a search for the band edges over many further k-points): 7 s on 16 vCPUs (AMD EPYC).", "Together these used 23 vCPU-minutes."]}}